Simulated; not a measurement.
{"subject": "A step of wet etching: the Si–F bond of SiH(SiH₃)₂–F, attacked in water by OH⁻, with 3 further water molecules", "context": "The cluster is a free molecule that stands for one site of silicon after a halogen's etch, with no lattice to hold it. The etchant is met in TMAH, KOH and ammonia baths. Clusters and etchants are crossed systematically, so this needn't be a workable etch, and one step's rate isn't a film's etch rate.", "cluster_smiles": "[SiH3][SiH:1]([SiH3])[F:2]", "etchant_smiles": "[OH-:3]", "numbered_atoms": "1 is the centre, 2 leaves it, and 3 or an atom like it attacks. Protons on N, O, S and halogens are free to move, so the names are of the starting forms.", "total_charge": -1, "method": {"search": "A learned potential (OrbMol-v2), with a correction for the solvent that we fitted to DFT, searched at random for the complexes, intermediates and saddles, with protons passing directly or by way of the other molecules. It kept only paths on which the named etchant breaks the named bond, though a water may bind the centre too, and which leave the cluster's other bonds whole. So an attack by another of the molecules, on another bond or on a capping group may be faster. Most of that search ran on a quicker network that we taught to copy the potential, which then refined the lowest. All structures are closed shells, so no path by way of radicals, or of the solid's own electrons and holes, was searched.", "structures_and_vibrations": "B3LYP-D4 in PySCF, in a C-PCM continuum of water with SMD's radii (but at least 2 Å for metals), then converged the lowest candidates, followed each saddle downhill to both its ends by relaxations in short steps, and gave the vibrations, by differences of its forces. Its basis is def2-SVP on H to F, and def2-TZVP on heavier atoms without the main groups' f functions, with diffuse functions on N, chalcogens and halogens. Every structure, vibration and energy here is from DFT or beyond. ", "energies": "Final energies are single points by PySCF, in the def2-TZVPD basis with density fitting, in SMD's continuum of water at 25 °C, with SMD18's radii for Br and I and at least 2 Å for each metal. Elements past Kr have def2's scalar-relativistic core potentials, and there is no other relativity, no spin–orbit coupling and no counterpoise correction. The second continuum is C-PCM, with 1.2 times the van der Waals radii (1.32 Å for H, and at least 2.4 Å for metals) and no surface tensions. The values in a vacuum are on the same structures. There most ions with two or more negative charges don't bind their last electrons, which only the basis holds in. CCSD(T) is a composite estimate of its basis limit in a vacuum, with ωB97M-V's solvation energy added: Hartree–Fock in quadruple zeta, MP2's correlation extrapolated from triple and quadruple zeta (both by PySCF), and Psi4's DLPNO-CCSD(T) less its local MP2 in triple zeta, with its normal cut-offs, but for a tight one on pairs and looser ones on triples. The bases are jun-cc-pV(n+d)Z for H, B to F and Al to Cl, cc-pwCVnZ for the d block, and aug-cc-pwCVnZ less its highest diffuse shell for the heavier p block, with core potentials from Cu on. The d block's outer cores and the heavier p block's d shells are correlated, and other cores are frozen. On 14 small reactions of ours, the local approximation was 0.014 eV (0.6% of their mean size) from canonical CCSD(T) on average, and at most 0.04 eV (3%), and bound every complex a little too weakly.", "charges_and_bond_orders": "Charges, Wiberg's bond orders (both in intrinsic atomic orbitals) and frontier levels are ωB97M-V's in SMD. Atoms are numbered by their lines in that point's own structure, and angles are in degrees.", "free_energies": "A free energy adds to each method's energy the zero-point and thermal terms of a rigid rotor and harmonic oscillator, with Grimme's free-rotor entropy for soft modes, at 1 mol/L. Each state is the lowest arrangement that was found for it, with no symmetry number or entropy of conformers, so values are for one bond. Changes of conformer and of hydrogen bonds, the moves of protons away from an intermediate's centre or within the reactants' and products' complexes, and a metal's uptake of water are all taken to be fast.", "barriers_and_rates": "The barrier is the largest rise in free energy along the path, from the separate reactants, their complex, or any intermediate that is reached before that rise's top. B3LYP-D4, with estimated thermal terms, judges which minima off the path are so reached. But where such a minimum seemed deep enough to raise the barrier, and its way in lay within about 30 kJ/mol of that top, ωB97M-V at 25 °C settles it for all methods. Every method's barrier is along the path that is lowest by ωB97M-V, which needn't be its own lowest. Rates are Eyring's, with no tunnelling or recrossing. The continuum is that of pure water at 25 °C at every temperature, which is a rough stand-in for a hot or concentrated bath, and its own entropy is counted in the energy. Bringing molecules together costs a gas's entropy here, so a barrier from the separate reactants probably grows too fast with temperature, by roughly 15 kJ/mol in 100 K, and these rates give no reliable activation energy."}, "known_errors": "These calculations missed their check against measurements, in every method. On 31 measured rates of molecules in water, ωB97M-V's barriers are 13 kJ/mol (17%) off on average, which is over a hundredfold in rate. It orders 49 of 53 clearly different pairs of molecules' rates rightly, but its differences are about as far off as the measured ones are large. Against 19 etch rates of Si, Ge and their compounds, each taken as one site's barrier, it's 27 kJ/mol (30%) off, and orders only 16 of 21 clear pairs rightly, so it doesn't predict selectivities. Its 22 activation energies are 30 kJ/mol (51%) too low on average. No molecule tested an oxidation, fluoride's attack on Si, or any bond of Si or Ge but Si–O, and nothing tested HfO₂, ZrO₂, a low-k film or any III–V compound but AlN. Water's own path also runs in such a bath, so a barrier above water's doesn't mean that this etchant slows the step. In our own tests, three new searches in place of the one, with an earlier and less thorough way of following them up, moved 102 barriers by 4 kJ/mol (6%) on average, 13 of them by over 10, and by at most 26. Converging and vibrating the structures again in a triple-zeta basis on every atom moved 21 smaller cases' barriers by 1.2 kJ/mol (1.4%) on average, and by at most 4. The forces leave out the grid's response. Adding it, on a finer grid, moved 34 structures' free energies by 0.3 kJ/mol on average (0.4% of a typical barrier), and by at most 3.", "separate_reactants": {"about": "The zero of every level is the cluster alone at 1 mol/L, and the etchant together with its waters at 1 mol/L, each in the continuum.", "cluster": {"centre": "Si2", "centre's_charge": 0.74, "centre's_neighbours": [{"atoms": "Si2–F1", "group": "F, which leaves", "length_ang": 1.648, "bond_order": 0.59, "charge": -0.6, "hydrogen_bonds_accepted": 0}, {"atoms": "Si2–Si3", "group": "SiH₃", "length_ang": 2.352, "bond_order": 0.97, "charge": 0.37, "angle_from_the_leaving_atom": 108}, {"atoms": "Si2–Si4", "group": "SiH₃", "length_ang": 2.352, "bond_order": 0.97, "charge": 0.37, "angle_from_the_leaving_atom": 108}, {"atoms": "Si2–H5", "group": "H", "length_ang": 1.486, "bond_order": 0.92, "charge": -0.14, "angle_from_the_leaving_atom": 106}], "highest_filled_eV": -9.706, "lowest_empty_eV": 0.716}, "etchant_with_its_waters": {"molecules": "OH⁻ + 3 H₂O", "highest_filled_eV": -9.85}}, "mechanism": "associative: the centre takes a new group, and the bond breaks afterwards", "lowest_path_found": [{"point": "the reactants' complex", "molecules": "Si₃H₇F + OH⁻ + 3 H₂O", "free_energy_at_25_C_kJ_per_mol": {"ωB97M-V": 33.8, "PBE0-D3(BJ)": 38.0, "r²SCAN-D4": 33.5, "LC-ωPBE-D3(BJ)": 37.8, "CCSD(T)": 41.6, "ωB97M-V in C-PCM": 35.8}, "energy_without_thermal_terms_by_ωB97M-V_kJ_per_mol": -29.3, "centre": "Si2", "centre's_charge": 0.72, "centre's_neighbours": [{"atoms": "Si2–F4", "group": "F, which leaves", "length_ang": 1.675, "bond_order": 0.54, "charge": -0.62, "hydrogen_bonds_accepted": 0}, {"atoms": "Si2–Si1", "group": "SiH₃", "length_ang": 2.347, "bond_order": 0.97, "charge": 0.37, "angle_from_the_leaving_atom": 104}, {"atoms": "Si2–Si3", "group": "SiH₃", "length_ang": 2.347, "bond_order": 0.97, "charge": 0.37, "angle_from_the_leaving_atom": 104}, {"atoms": "Si2–H12", "group": "H", "length_ang": 1.48, "bond_order": 0.92, "charge": -0.15, "angle_from_the_leaving_atom": 101}]}, {"point": "saddle 1", "what": "Between the two ends of its descents, Si2–O5 forms, H18 moves from O6 to O7 and H21 moves from O5 to O6.", "unstable_mode_per_cm": "723i", "that_mode_mostly_changes": ["O7–H18", "O6–H18"], "free_energy_at_25_C_kJ_per_mol": {"ωB97M-V": 31.0, "PBE0-D3(BJ)": 33.1, "r²SCAN-D4": 26.9, "LC-ωPBE-D3(BJ)": 33.6, "CCSD(T)": 40.6, "ωB97M-V in C-PCM": 31.1}, "energy_without_thermal_terms_by_ωB97M-V_kJ_per_mol": -28.0, "note": "By ωB97M-V, with the thermal terms, it lies under a neighbouring minimum, and so is no barrier from that side.", "centre": "Si2", "centre's_charge": 0.72, "centre's_neighbours": [{"atoms": "Si2–F4", "group": "F, which leaves", "length_ang": 1.679, "bond_order": 0.53, "charge": -0.63, "hydrogen_bonds_accepted": 0}, {"atoms": "Si2–Si1", "group": "SiH₃", "length_ang": 2.346, "bond_order": 0.97, "charge": 0.37, "angle_from_the_leaving_atom": 104}, {"atoms": "Si2–Si3", "group": "SiH₃", "length_ang": 2.347, "bond_order": 0.97, "charge": 0.37, "angle_from_the_leaving_atom": 104}, {"atoms": "Si2–O5", "group": "OH₂", "length_ang": 2.505, "bond_order": 0.14, "charge": -0.76, "hydrogen_bonds_accepted": 1, "angle_from_the_leaving_atom": 176}, {"atoms": "Si2–H12", "group": "H", "length_ang": 1.48, "bond_order": 0.92, "charge": -0.15, "angle_from_the_leaving_atom": 101}], "other_changing_bonds": [{"atoms": "O5–H21", "length_ang": 1.023, "bond_order": 0.67}, {"atoms": "O6–H18", "length_ang": 1.164, "bond_order": 0.48}, {"atoms": "O6–H21", "length_ang": 1.561, "bond_order": 0.19}, {"atoms": "O7–H18", "length_ang": 1.274, "bond_order": 0.39}]}, {"point": "intermediate 1", "what": "an adduct", "molecules": "Si₃H₈OF⁻ + 3 H₂O", "free_energy_at_25_C_kJ_per_mol": {"ωB97M-V": -20.7, "PBE0-D3(BJ)": -10.5, "r²SCAN-D4": -13.8, "LC-ωPBE-D3(BJ)": -14.6, "CCSD(T)": -11.4, "ωB97M-V in C-PCM": -24.4}, "energy_without_thermal_terms_by_ωB97M-V_kJ_per_mol": -92.9, "centre": "Si2", "centre's_charge": 0.75, "centre's_neighbours": [{"atoms": "Si2–F4", "group": "F, which leaves", "length_ang": 1.908, "bond_order": 0.32, "charge": -0.67, "hydrogen_bonds_accepted": 1}, {"atoms": "Si2–Si1", "group": "SiH₃", "length_ang": 2.357, "bond_order": 0.94, "charge": 0.32, "angle_from_the_leaving_atom": 84}, {"atoms": "Si2–Si3", "group": "SiH₃", "length_ang": 2.352, "bond_order": 0.95, "charge": 0.34, "angle_from_the_leaving_atom": 85}, {"atoms": "Si2–O8", "group": "OH", "length_ang": 1.805, "bond_order": 0.52, "charge": -0.92, "hydrogen_bonds_accepted": 1, "angle_from_the_leaving_atom": 174}, {"atoms": "Si2–H12", "group": "H", "length_ang": 1.485, "bond_order": 0.9, "charge": -0.17, "angle_from_the_leaving_atom": 85}]}, {"point": "saddle 2", "what": "Between the two ends of its descents, Si2–F4 breaks.", "unstable_mode_per_cm": "88i", "that_mode_mostly_changes": ["Si2–F4"], "free_energy_at_25_C_kJ_per_mol": {"ωB97M-V": -12.1, "PBE0-D3(BJ)": -3.6, "r²SCAN-D4": -8.0, "LC-ωPBE-D3(BJ)": -5.4, "CCSD(T)": -3.6, "ωB97M-V in C-PCM": -15.2}, "energy_without_thermal_terms_by_ωB97M-V_kJ_per_mol": -83.1, "centre": "Si2", "centre's_charge": 0.76, "centre's_neighbours": [{"atoms": "Si2–F4", "group": "F, which leaves", "length_ang": 2.117, "bond_order": 0.2, "charge": -0.69, "hydrogen_bonds_accepted": 1}, {"atoms": "Si2–Si1", "group": "SiH₃", "length_ang": 2.346, "bond_order": 0.95, "charge": 0.35, "angle_from_the_leaving_atom": 80}, {"atoms": "Si2–Si3", "group": "SiH₃", "length_ang": 2.349, "bond_order": 0.94, "charge": 0.34, "angle_from_the_leaving_atom": 81}, {"atoms": "Si2–O6", "group": "OH", "length_ang": 1.701, "bond_order": 0.69, "charge": -0.87, "hydrogen_bonds_accepted": 1, "angle_from_the_leaving_atom": 82}, {"atoms": "Si2–H12", "group": "H", "length_ang": 1.521, "bond_order": 0.83, "charge": -0.24, "angle_from_the_leaving_atom": 176}], "other_imaginary_modes_counted_as_real_per_cm": ["26i"]}, {"point": "the products' complex", "molecules": "Si₃H₈O + F⁻ + 3 H₂O", "free_energy_at_25_C_kJ_per_mol": {"ωB97M-V": -31.8, "PBE0-D3(BJ)": -33.6, "r²SCAN-D4": -34.3, "LC-ωPBE-D3(BJ)": -32.7, "CCSD(T)": -29.9, "ωB97M-V in C-PCM": -30.3}, "energy_without_thermal_terms_by_ωB97M-V_kJ_per_mol": -98.8, "centre": "Si2", "centre's_charge": 0.69, "centre's_neighbours": [{"atoms": "Si2–F4", "group": "F, which leaves", "length_ang": 3.557, "bond_order": 0, "charge": -0.69, "hydrogen_bonds_accepted": 3}, {"atoms": "Si2–Si1", "group": "SiH₃", "length_ang": 2.356, "bond_order": 0.96, "charge": 0.35}, {"atoms": "Si2–Si3", "group": "SiH₃", "length_ang": 2.357, "bond_order": 0.95, "charge": 0.33}, {"atoms": "Si2–O6", "group": "OH", "length_ang": 1.661, "bond_order": 0.77, "charge": -0.92, "hydrogen_bonds_accepted": 1}, {"atoms": "Si2–H12", "group": "H", "length_ang": 1.489, "bond_order": 0.92, "charge": -0.14}]}], "barrier": {"at_25_C_kJ_per_mol": {"ωB97M-V": 33.8, "PBE0-D3(BJ)": 38.0, "r²SCAN-D4": 33.5, "LC-ωPBE-D3(BJ)": 37.8, "CCSD(T)": 41.6, "ωB97M-V in C-PCM": 35.8}, "range_over_the_methods_kJ_per_mol": 8.1, "that_range_as_percent_of_ωB97M-V's_barrier": 24, "by_ωB97M-V_it_runs": "from the separate reactants to the reactants' complex", "its_parts_by_ωB97M-V_kJ_per_mol": {"energy_in_a_vacuum": -46.3, "the_continuum": 17.0, "zero_point_energy": 10.7, "thermal_enthalpy": -1.0, "minus_T_times_entropy": 53.3}, "the_same_rise_by_the_structures'_B3LYP-D4_kJ_per_mol": 38.2}, "rates": [{"celsius": 25, "barrier_by_ωB97M-V_kJ_per_mol": 33.8, "log10_of_the_rate_per_second_with_1_mol_per_L_of_etchant": {"ωB97M-V": 6.9, "PBE0-D3(BJ)": 6.1, "r²SCAN-D4": 6.9, "LC-ωPBE-D3(BJ)": 6.2, "CCSD(T)": 5.5, "ωB97M-V in C-PCM": 6.5}}, {"celsius": 80, "barrier_by_ωB97M-V_kJ_per_mol": 43.5, "log10_of_the_rate_per_second_with_1_mol_per_L_of_etchant": {"ωB97M-V": 6.4, "PBE0-D3(BJ)": 5.8, "r²SCAN-D4": 6.5, "LC-ωPBE-D3(BJ)": 5.8, "CCSD(T)": 5.3, "ωB97M-V in C-PCM": 6.1}}], "net_reaction": {"about": "That bond's reaction with the neutral reagent, between separate molecules in the continuum with no explicit water, each at 1 mol/L but for water, which is pure. Against eight measured equilibria, ωB97M-V's net reactions are 28 kJ/mol (109%) too favourable for the four in which HF replaces a borate's OH, and 6 (47%) off on average for the rest. Against the NBS tables (Wagman et al., J. Phys. Chem. Ref. Data 11, Suppl. 2, 1982), ωB97M-V in SMD hydrates a lone HF 14 kJ/mol (43%) too weakly, and a water 4 kJ/mol (16%) too strongly, which by itself makes the side with HF too high.", "smiles": "F[SiH]([SiH3])[SiH3] + O >> F + O[SiH]([SiH3])[SiH3]", "free_energy_at_25_C_kJ_per_mol": {"ωB97M-V": 32.0, "PBE0-D3(BJ)": 29.0, "r²SCAN-D4": 32.1, "LC-ωPBE-D3(BJ)": 30.5, "CCSD(T)": 31.5, "ωB97M-V in C-PCM": 29.2}, "energy_without_thermal_terms_by_ωB97M-V_kJ_per_mol": 40.6}, "other_saddles_or_held_points": {"about": "These are the structures' own B3LYP-D4 energies, with no thermal terms, above the reactants' complex. None is on the paths above.", "list": [{"between": ["intermediate 1", "an adduct"], "is_a_saddle": true, "energy_kJ_per_mol": -4.7, "changing_bonds_ang": ["O–H 1.24", "O–H 1.02", "O–H 1.19"]}, {"between": ["the reactants' complex", "an adduct"], "is_a_saddle": false, "energy_kJ_per_mol": 7.1, "changing_bonds_ang": ["Si–O 3.37"]}]}, "starts_in_the_search": 9253, "doubts": ["Some of these results are doubtful; see the notes after them."], "series": ["Si–F, with H or SiH₃ on the centre, in which what changes is the number of SiH₃ groups on the centre", "SiH(SiH₃)₂–F with each etchant"], "structures_ang": {"the separate cluster": ["F -0.343 1.756 -1.430", "Si 0.253 0.349 -0.811", "Si -1.535 -1.158 -0.560", "Si 1.355 0.847 1.206", "H 1.220 -0.153 -1.822", "H -0.989 -2.445 -0.057", "H -2.519 -0.628 0.420", "H -2.216 -1.387 -1.861", "H 1.949 -0.410 1.734", "H 0.391 1.387 2.200", "H 2.435 1.843 0.982"], "the reactants' complex": ["Si -0.592 -1.981 -2.014", "Si 0.068 0.253 -1.729", "Si -1.666 1.792 -1.364", "F 0.699 0.689 -3.218", "O 1.562 -1.939 1.556", "O 2.419 0.225 2.801", "O -0.730 -0.425 0.597", "O 0.201 1.322 2.338", "H 0.288 -2.906 -1.253", "H -1.990 -2.170 -1.547", "H -0.531 -2.367 -3.451", "H 1.242 0.442 -0.847", "H -2.945 1.079 -1.107", "H -1.861 2.670 -2.551", "H -1.371 2.662 -0.194", "H 1.934 -1.124 2.027", "H 1.161 0.915 2.524", "H 3.122 0.658 2.295", "H -1.656 -0.626 0.798", "H 0.731 -1.611 1.165", "H -0.439 0.266 1.270", "H 0.352 2.174 1.903"], "saddle 1": ["Si 0.370 -2.842 -0.209", "Si 0.623 -0.796 -1.329", "Si -1.284 0.004 -2.440", "F 1.692 -1.153 -2.573", "O -0.827 -0.185 0.619", "O -0.805 2.383 0.875", "O 1.308 2.610 2.064", "O 1.145 0.011 2.717", "H -1.071 -3.149 -0.014", "H 0.972 -3.954 -0.996", "H 1.028 -2.817 1.123", "H 1.388 0.235 -0.595", "H -2.487 -0.760 -2.017", "H -1.148 -0.136 -3.917", "H -1.515 1.442 -2.137", "H -1.733 -0.516 0.715", "H -0.734 2.801 0.005", "H 0.221 2.528 1.405", "H 0.454 -0.263 2.083", "H 2.017 2.739 1.419", "H -0.880 0.834 0.698", "H 1.265 0.983 2.503"], "intermediate 1": ["Si -0.195 -0.587 -1.827", "Si -0.842 -0.260 0.415", "Si -2.937 -1.137 1.025", "F -0.197 -2.040 0.659", "O 3.041 0.831 0.042", "O 2.509 -1.801 0.944", "O 1.037 2.724 -0.166", "O -1.304 1.479 0.279", "H -0.932 -1.739 -2.425", "H 1.255 -0.905 -1.971", "H -0.462 0.586 -2.713", "H 0.130 0.110 1.475", "H -2.942 -1.607 2.443", "H -3.299 -2.321 0.193", "H -4.064 -0.166 0.898", "H 3.376 0.749 -0.864", "H 2.303 1.487 -0.024", "H 1.540 -1.935 0.854", "H 2.659 -0.882 0.634", "H 1.158 3.399 0.518", "H 0.135 2.334 0.008", "H -1.968 1.680 -0.398"], "saddle 2": ["Si -1.505 2.390 -2.020", "Si 0.034 0.761 -1.323", "Si 1.374 1.385 0.502", "F -1.399 0.594 0.226", "O -1.382 -1.276 2.018", "O -0.366 -0.877 -1.548", "O 1.644 -2.652 -0.698", "O 0.993 -2.620 2.035", "H -1.077 3.136 -3.242", "H -1.755 3.415 -0.968", "H -2.821 1.767 -2.346", "H 1.045 0.770 -2.459", "H 1.525 0.272 1.480", "H 0.795 2.540 1.245", "H 2.757 1.791 0.106", "H 0.966 -2.046 -1.066", "H -1.591 -0.865 2.870", "H -1.082 -1.148 -0.952", "H 1.447 -2.662 0.266", "H -1.388 -0.529 1.355", "H 0.146 -2.105 2.053", "H 1.639 -2.041 2.466"], "the products' complex": ["Si -0.803 2.233 -2.082", "Si 0.590 0.428 -1.493", "Si 1.747 0.927 0.499", "F -1.760 -1.227 0.602", "O 0.014 -2.355 2.136", "O -0.248 -1.002 -1.381", "O -2.316 1.049 1.757", "O 1.339 -3.091 -0.238", "H -1.807 2.511 -1.021", "H -1.535 1.958 -3.349", "H 0.019 3.460 -2.275", "H 1.589 0.242 -2.581", "H 0.800 1.104 1.633", "H 2.506 2.197 0.333", "H 2.708 -0.148 0.865", "H -1.467 1.510 1.822", "H 0.475 -1.642 2.603", "H -0.898 -1.091 -0.601", "H -2.097 0.188 1.309", "H -0.690 -1.898 1.597", "H 0.855 -2.447 -0.793", "H 0.979 -2.907 0.658"]}, "notes_on_the_results": {"doubts": ["The highest point of the climb is the reactants' complex, and no saddle, so the barrier is only a rough one."]}, "run_times": ["search by a learned potential (OrbMol-v2) plus a model of solvation, 4 runs (11 to 22 atoms): 17 to 1,306 s each on 16 vCPUs (AMD EPYC).", "convergence of saddles, with the descents to their ends, by B3LYP-D4 in C-PCM water, in PySCF, 4 runs (22 atoms): 355 to 506 s each on 8 vCPUs (AMD EPYC, Intel Xeon).", "relaxation of the lowest candidates by B3LYP-D4 in C-PCM water, in PySCF, 3 runs (22 atoms): 282 to 329 s each on 8 vCPUs (AMD EPYC, Intel Xeon).", "vibrations by B3LYP-D4 in C-PCM water, in PySCF, 5 runs (22 atoms): 324 to 531 s each on 16 vCPUs (AMD EPYC, Intel Xeon).", "def2-TZVPD single points in PySCF, in four functionals in SMD water, and in ωB97M-V also in C-PCM and a vacuum, 12 runs (2 to 22 atoms): 11 to 759 s each on 4 vCPUs (AMD EPYC, Intel Xeon).", "relaxation of the lowest candidates by B3LYP-D4 in C-PCM water, in PySCF, 5 runs (2 to 12 atoms): 12 to 125 s each on 4 vCPUs (AMD EPYC).", "vibrations by B3LYP-D4 in C-PCM water, in PySCF, 5 runs (2 to 12 atoms): 7 to 205 s each on 4 vCPUs (AMD EPYC).", "search by a learned potential (OrbMol-v2) plus a model of solvation, 2 runs (2 to 3 atoms): 10 to 11 s each on 4 vCPUs (AMD EPYC)."]}